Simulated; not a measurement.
{"formula": "MgZnNI", "space_group": "Pnma", "property": "refractive index and optical absorption", "method": {"name": "r²SCAN by independent particles, moved to HSE06's gap, without excitons, local fields, phonons or spin–orbit coupling", "program": "dft", "known_error": "In our tests on 54 crystals with direct gaps over 1.2 eV, it missed the refractive index measured below the gap by 3% on average, while Abbe numbers were about a quarter too high, and absorption near the edge was often only half the measured."}, "notes": ["If p, d or f levels of I form a band edge, spin–orbit coupling mixes them, which can brighten a weak or forbidden transition, though not one that parity forbids, and can shrink the spread between polarisations.", "The onsets share the error of HSE06's gap. In our tests on 150 semiconductors to which it gave 1 to 4 eV, HSE06 missed the measured gap by 0.3 eV on average, and was up to about 1 eV too narrow in ionic ones.", "The remaining notes are on the crystal's structure and ground state.", "The gap in r²SCAN is typically 20 to 30% too narrow, by our tests."], "caution": "Some of these results are doubtful; see the notes after them.", "values": {"refractive_index_at_long_wavelengths": 2.19, "electronic_permittivity": 4.79, "refractive_index_at_589_nm": 2.27, "refractive_index_at_589_nm_by_polarisation": {"along a": 2.18, "along b": 2.37, "along c": 2.27}, "birefringence_at_long_wavelengths": 0.169, "birefringence_at_589_nm": 0.189, "abbe_number": 19, "onset_of_direct_absorption_at_1_per_μm_eV": 3.89, "onset_above_band_gap_eV": 0.27, "onset_of_direct_absorption_at_10_per_μm_eV": 4.68, "direct_absorption_at_589_nm_per_μm": 0, "efficiency_of_an_ideal_solar_cell_0.5_μm_thick_by_direct_absorption_percent": 0.2}, "structure": {"cell": {"a": 6.659, "b": 6.071, "c": 8.229}, "sites": [["Mg", "4c", 0.1492, 0.25, 0.3145], ["Zn", "4a", 0, 0, 0], ["N", "4c", 0.448, 0.25, 0.3738], ["I", "4c", 0.424, 0.25, 0.8762]], "relaxed_in": "r²SCAN", "starting_structure": "a calculated one, made by putting other elements into a structure from the Materials Project or the Crystallography Open Database and relaxing it with the learned potential PET-OMat"}, "ground_state": {"method": "r²SCAN", "program": "dft", "energy_above_hull_meV_per_atom": 2, "magnetic_order": "none"}, "notes_on_the_results": {"notes": ["Every transition is moved up by 0.57 eV, which makes the least direct gap 3.64 eV, as in HSE06. The band gap in HSE06 is 3.62 eV, and without phonons nothing is absorbed between the two.", "The transition across r²SCAN's least direct gap, at Γ, is forbidden or nearly so: its Kane energy 2|p|²/m is under 0.01 eV. The first transition at that point whose mean Kane energy is 1 eV or more lies 0.16 eV higher.", "Some polarisation reaches 1 per μm at 3.81 eV, and at 3.98 eV all of them do, a spread of 0.17 eV. By axis, it is first reached at 3.81 eV along a, 3.98 eV along b and 3.97 eV along c.", "Up to 11 eV, the mean ε₂, smoothed by 0.1 eV, has a peak of 8.9 at 5.8 eV.", "Spin–orbit coupling, which is left out, narrows the least direct gap by 0.11 eV, and may move the onsets by as much."]}, "run_times": {"this_property": ["HSE06 single point with band energies (16 atoms, 3×3×3 k-mesh, bands at 7 k-points): 18 s on 16 vCPUs (AMD EPYC).", "r²SCAN single point with independent-particle optics (16 atoms, 54 k-points, 152 bands, k·p interpolation between the k-points): 3.9 min on 4 vCPUs (Intel Xeon).", "r²SCAN single point with independent-particle optics (16 atoms, 54 k-points, 1 k-point for the optics, 30 empty bands): 41 s on 4 vCPUs (Intel Xeon).", "Together these used 23 vCPU-minutes."]}}